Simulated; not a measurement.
{"formula": "EuTiO3", "space_group": "Pm-3m", "property": "the thermal expansion, the Grüneisen parameter, and the volume and bulk modulus when warm", "method": {"name": "quasi-harmonic phonons, starting from the crystal as relaxed in r²SCAN", "program": "The DFT code; the learned potential PET-OMat; the learned potential PET-MAD", "settings": {"functional": "r2SCAN", "axes": false}, "run_in": "r²SCAN", "in_general": "Phonons at a few wavevectors are calculated with the crystal pulled and pushed, after relaxing it in the chosen functional. Grüneisen's relation gives the expansion, at the volume of 0 K. Further anharmonicity and magnetic disorder are left out. For 50 simple crystals at 300 K, PBEsol and r²SCAN were typically 5–10% off measurement, and one time in ten a quarter off (Adachi, 2009; Corruccini and Gniewek, 1961; others). The DFT code gives the forces and stresses. Our own scripts take the compliance and the phonons by finite differences, and sum over the modes. Learned potentials, on structures that they relaxed, usually guide the choice of wavevectors and swelling.", "caveats": ["The ground state's runs didn't search the filling of the open d or f shell, so a state of lower energy, perhaps with a gap, may have been missed."]}, "structure": {"cell": {"a": 3.899}, "sites": [["Eu", "1a", 0, 0, 0], ["Ti", "1b", 0.5, 0.5, 0.5], ["O", "3c", 0, 0.5, 0.5]], "relaxed_in": "r²SCAN", "starting_structure": "a measured one from the Crystallography Open Database"}, "values": {"mean_linear_thermal_expansion_at_300_K_by_r²SCAN_in_10⁻⁶/K": null, "mean_linear_thermal_expansion_from_300_to_1000_K_by_r²SCAN_in_10⁻⁶/K": null, "mean_Grüneisen_parameter_at_300_K_by_r²SCAN": null, "thermal_pressure_coefficient_at_300_K_by_r²SCAN_in_MPa/K": null, "Reuss_bulk_modulus_at_300_K_by_r²SCAN_in_GPa": null, "heat_capacity_at_constant_pressure_at_300_K_by_r²SCAN_in_J/(K·mol_of_atoms)": null, "volume_at_300_K_with_vibrations_by_r²SCAN_in_Å³_per_atom": null, "mean_linear_thermal_expansion_at_300_K_in_the_full_quasi-harmonic_approximation_by_r²SCAN_in_10⁻⁶/K": null, "share_of_the_positive_part_of_the_expansion_at_300_K_that_modes_with_a_negative_Grüneisen_parameter_cancel_by_r²SCAN_in_%": null}, "notes_on_the_results": {"notes": ["Thermal expansion, quasi-harmonic to first order, in the DFT code with r²SCAN. The expansion isn't settled, since in the learned potential PET-OMat, which relaxes the structure in place of DFT, the crystal has an imaginary mode of 142i cm⁻¹ at rest or under a slight strain, and in DFT too a frozen phonon at q = (1/2, 1/2, 1/2) that moves O the furthest lowers its energy, by 12.8 meV per atom with nothing relaxed. In a magnet that may only mean that small shifts of the atoms put the electrons in another state, or in a metal that the functional overstates the moments. Here q is in the reciprocal axes of the conventional cell."]}, "run_times": {"this_calculation": ["The learned potential PET-OMat, relaxation, and quasi-harmonic phonons in supercells (5-atom unit cell): 32 s on 4 vCPUs (Intel Xeon).", "The learned potential PET-OMat, search for soft phonons and shears in small supercells, with nothing relaxed (10-atom unit cell, 13 irreducible q-points): 35 s on 4 vCPUs (Intel Xeon).", "The learned potential PET-MAD, search for soft phonons and shears in small supercells, with nothing relaxed (10-atom unit cell, 13 irreducible q-points): 46 s on 4 vCPUs (Intel Xeon).", "r²SCAN single point (10 atoms, 9×9×9 k-mesh, spin-polarised): 11 s on 16 vCPUs (AMD EPYC).", "Together these used 10 vCPU-minutes."]}}